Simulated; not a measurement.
{"material": "amorphous Zr₀.₆La₀.₄O₁.₈ on Ga₂AsSb", "family": "amorphous insulators on silicon, germanium and other cubic channels", "design": {"channel": "Ga2AsSb", "host": "Zr", "guest": "La", "share": 0.4, "nitrogen": 0}, "what": "one periodic stack of amorphous Zr₀.₆La₀.₄O₁.₈ and Ga₂AsSb(001), with two interfaces", "formula": "Ga48La20Zr30As20O102Sb20", "method": "A stack is periodic, with two abrupt interfaces on Ga₂AsSb(001), and has no native oxide, interlayer, hydrogen or fixed charge. Both of the channel's faces end in Ga. The insulator has just enough extra anions to take the electrons of the faces' cut bonds. The channel is an unstrained, ordered cell of eight atoms, and not a random alloy. The insulator was melted and quenched between the faces by the learned potential PET-MAD, with every mass set to 25 u, under restraints that keep the channel whole, its back bonds free of anions, the anions apart and the film unpolarised. Then r²SCAN relaxed it for up to about eight steps at one k-point, with the channel's inner planes held, and lined up the two sides by the potentials at their atoms. The insulator's edges are medians over 6 cells of the glass alone, which PET-MAD quenched and r²SCAN relaxed. They are from PBE0 with 1/ε∞ of exact exchange, in one snapshot of PET-MAD's zero-point and 300 K vibrations. The channel's edges are HSE06's at r²SCAN's lattice, with the valence edge raised as spin–orbit coupling raises r²SCAN's. The code is our DFT code, but for the channel's lattice and spin–orbit shift and the glass's ε∞, which are VASP's.", "check_against_measurements": {"summary": "This method failed its check, against internal photoemission from one group on 12 channels and photoemission from seven groups on silicon. Between channels, a change in the insulator's conduction edge over the channel's valence edge was 0.68 eV off (root mean square), where 0.5 was allowed and predicting no change gives 0.70. A change of insulator was 0.69 eV off for electrons, against 0.64, and 0.87 for holes, against 0.92. Without silica, both were about twice as far off as predicting no change. Against internal photoemission, the conduction edges of insulators other than silica lay 0.5 eV too low on silicon, on average, and 0.5 eV too high on germanium. Barriers for holes were 0.7 eV too high on average, and Al₂O₃'s and HfO₂'s on silicon 0.9 to 2.3 eV too high. Nine of the alloy channels weren't compared, SiGe among them. The channel's gap, which the barrier for electrons subtracts, is unchecked, as are the density, the permittivity and the bonds.", "properties": {}}, "caveats": ["The potential feels no long-range field, and it sets where the ions near the interface end up, and so the interface's dipole. Melting eight pairs again in r²SCAN moved their mean barriers by up to 0.7 eV, and the standard errors leave that out.", "A stack has a gap if r²SCAN gives it over 0.3 eV at its one k-point. The others are averaged in, and the mean is unsound if they are the majority.", "By our own rule, a cell is partly crystallised if its cations' strongest Bragg peak is over half a perfect crystal's. Glassy ones have 0.15 to 0.4 of it, and some lie between.", "The hybrid's gaps of these glasses can miss those of real films by about 2 eV either way. Silica's is 9.9 eV against a measured 8.9 (Afanas'ev and Stesmans, 2000)."], "this_stack": {"electron_barrier_ev": 2.153, "hole_barrier_ev": 2.974, "r2scan_gap_at_one_k_point_ev": 1.373}, "mean_of_all_stacks": {"electron_barrier_ev": 2.282, "hole_barrier_ev": 2.845, "percent_with_a_gap": 90.0}, "partly_crystallised": false, "strongest_bragg_peak_of_the_cations": 0.182, "mean_atom_of_the_channel_faces": {"bonds_to_insulator_anions": 2.0, "bonds_to_insulator_cations": 0.0, "bonds_along_the_face": 0.0, "share_with_under_four_bonds": 0.0}, "largest_force_left_ev_angstrom": 0.055, "quench_ps": 14.1, "structure_from_learned_potential": {"lattice_angstrom": [[11.814, 0.0, 0.0], [0.0, 11.814, 0.0], [0.0, 0.0, 33.395]], "sites_fractional": [["Ga", 0.02, 0.008, 0.4433], ["Ga", 0.2207, 0.2387, 0.4308], ["Ga", 0.9792, 0.4535, 0.447], ["Ga", 0.2347, 0.7832, 0.4443], ["Ga", 0.4798, 0.9562, 0.4366], ["Ga", 0.745, 0.282, 0.4461], ["Ga", 0.5334, 0.5242, 0.441], ["Ga", 0.7295, 0.7475, 0.4367], ["As", 0.1097, 0.3731, 0.3944], ["Sb", 0.3887, 0.1293, 0.3984], ["As", 0.121, 0.8826, 0.395], ["Sb", 0.3608, 0.6249, 0.4049], ["As", 0.6312, 0.3871, 0.3957], ["Sb", 0.8612, 0.1232, 0.4047], ["As", 0.6172, 0.8661, 0.3922], ["Sb", 0.8873, 0.6229, 0.4032], ["Ga", 0.9964, 0.2379, 0.3543], ["Ga", 0.2459, 0.0067, 0.3536], ["Ga", 0.0095, 0.7476, 0.3542], ["Ga", 0.2385, 0.5013, 0.3549], ["Ga", 0.5172, 0.2566, 0.3533], ["Ga", 0.7397, 0.0015, 0.3543], ["Ga", 0.496, 0.737, 0.3535], ["Ga", 0.7498, 0.5089, 0.3539], ["As", 0.125, 0.125, 0.3095], ["Sb", 0.375, 0.375, 0.3095], ["As", 0.125, 0.625, 0.3095], ["Sb", 0.375, 0.875, 0.3095], ["As", 0.625, 0.125, 0.3095], ["Sb", 0.875, 0.375, 0.3095], ["As", 0.625, 0.625, 0.3095], ["Sb", 0.875, 0.875, 0.3095], ["Ga", 0.0087, 0.0, 0.2653], ["Ga", 0.2413, 0.25, 0.2653], ["Ga", 0.0087, 0.5, 0.2653], ["Ga", 0.2413, 0.75, 0.2653], ["Ga", 0.5087, 0.0, 0.2653], ["Ga", 0.7413, 0.25, 0.2653], ["Ga", 0.5087, 0.5, 0.2653], ["Ga", 0.7413, 0.75, 0.2653], ["As", 0.125, 0.375, 0.2211], ["Sb", 0.375, 0.125, 0.2211], ["As", 0.125, 0.875, 0.2211], ["Sb", 0.375, 0.625, 0.2211], ["As", 0.625, 0.375, 0.2211], ["Sb", 0.875, 0.125, 0.2211], ["As", 0.625, 0.875, 0.2211], ["Sb", 0.875, 0.625, 0.2211], ["Ga", 0.0087, 0.25, 0.1769], ["Ga", 0.2413, 0.0, 0.1769], ["Ga", 0.0087, 0.75, 0.1769], ["Ga", 0.2413, 0.5, 0.1769], ["Ga", 0.5087, 0.25, 0.1769], ["Ga", 0.7413, 0.0, 0.1769], ["Ga", 0.5087, 0.75, 0.1769], ["Ga", 0.7413, 0.5, 0.1769], ["As", 0.125, 0.125, 0.1327], ["Sb", 0.375, 0.375, 0.1327], ["As", 0.125, 0.625, 0.1327], ["Sb", 0.375, 0.875, 0.1327], ["As", 0.625, 0.125, 0.1327], ["Sb", 0.875, 0.375, 0.1327], ["As", 0.625, 0.625, 0.1327], ["Sb", 0.875, 0.875, 0.1327], ["Ga", 0.009, 0.9993, 0.0862], ["Ga", 0.249, 0.245, 0.0887], ["Ga", 0.0068, 0.5014, 0.0879], ["Ga", 0.2429, 0.7508, 0.0879], ["Ga", 0.5027, 0.0067, 0.0878], ["Ga", 0.7466, 0.2472, 0.0881], ["Ga", 0.5058, 0.5043, 0.0885], ["Ga", 0.7465, 0.7506, 0.088], ["As", 0.1325, 0.3713, 0.0467], ["Sb", 0.3845, 0.1367, 0.0379], ["As", 0.1343, 0.8781, 0.0422], ["Sb", 0.3892, 0.6433, 0.0429], ["As", 0.6297, 0.3783, 0.0475], ["Sb", 0.8853, 0.1318, 0.0386], ["As", 0.6316, 0.8892, 0.0466], ["Sb", 0.8897, 0.6379, 0.0407], ["Ga", 0.061, 0.2264, 0.9984], ["Ga", 0.2463, 0.0072, 0.9965], ["Ga", 0.0495, 0.737, 0.9941], ["Ga", 0.2415, 0.5123, 0.0098], ["Ga", 0.5461, 0.2515, 0.9969], ["Ga", 0.7185, 0.0276, 0.9993], ["Ga", 0.5489, 0.7568, 0.9993], ["Ga", 0.7292, 0.5219, 0.0081], ["O", 0.9093, 0.7066, 0.6435], ["O", 0.1528, 0.6226, 0.9831], ["Zr", 0.4719, 0.4428, 0.8341], ["O", 0.5121, 0.1216, 0.7255], ["O", 0.4849, 0.4168, 0.7161], ["O", 0.8289, 0.3052, 0.807], ["O", 0.0503, 0.2918, 0.9485], ["O", 0.3269, 0.9579, 0.7054], ["La", 0.6343, 0.185, 0.7833], ["O", 0.4309, 0.5049, 0.8906], ["O", 0.0129, 0.9801, 0.7184], ["O", 0.1811, 0.0824, 0.5717], ["O", 0.7151, 0.4437, 0.5601], ["O", 0.0354, 0.6974, 0.5606], ["O", 0.9617, 0.0104, 0.8034], ["Zr", 0.2, 0.6774, 0.5364], ["O", 0.31, 0.4583, 0.9634], ["La", 0.9868, 0.1066, 0.5949], ["O", 0.6949, 0.654, 0.6015], ["O", 0.7157, 0.0473, 0.5586], ["Zr", 0.34, 0.488, 0.5843], ["O", 0.5742, 0.8218, 0.5397], ["O", 0.822, 0.8291, 0.5538], ["O", 0.361, 0.7552, 0.8934], ["O", 0.9129, 0.935, 0.6263], ["O", 0.5119, 0.0698, 0.9039], ["Zr", 0.408, 0.0046, 0.758], ["Zr", 0.2265, 0.3232, 0.7593], ["La", 0.607, 0.759, 0.8047], ["La", 0.9509, 0.7139, 0.8798], ["O", 0.407, 0.6765, 0.8073], ["O", 0.4164, 0.9587, 0.5832], ["O", 0.5164, 0.4593, 0.4906], ["O", 0.8195, 0.8659, 0.6994], ["O", 0.234, 0.1862, 0.8455], ["O", 0.2216, 0.6189, 0.5956], ["Zr", 0.7347, 0.4933, 0.6204], ["O", 0.1263, 0.7394, 0.4845], ["O", 0.4784, 0.5768, 0.578], ["La", 0.1782, 0.0941, 0.6922], ["O", 0.5927, 0.6176, 0.749], ["Zr", 0.4191, 0.9151, 0.5228], ["La", 0.1542, 0.0374, 0.8137], ["O", 0.5335, 0.3211, 0.9457], ["O", 0.7715, 0.9436, 0.9572], ["O", 0.1628, 0.7014, 0.8488], ["La", 0.62, 0.5535, 0.9196], ["O", 0.0636, 0.3291, 0.7757], ["Zr", 0.1443, 0.2216, 0.9005], ["O", 0.3256, 0.1665, 0.6393], ["O", 0.6134, 0.561, 0.8426], ["La", 0.3879, 0.5912, 0.7421], ["O", 0.4702, 0.2946, 0.8656], ["O", 0.0477, 0.5532, 0.9026], ["O", 0.2672, 0.5267, 0.5252], ["Zr", 0.6717, 0.1932, 0.5948], ["La", 0.6323, 0.592, 0.5282], ["O", 0.0145, 0.3016, 0.8672], ["Zr", 0.266, 0.8137, 0.6803], ["O", 0.1368, 0.1152, 0.4473], ["O", 0.7052, 0.3759, 0.8848], ["O", 0.6349, 0.3482, 0.6274], ["La", 0.0939, 0.4595, 0.8402], ["Zr", 0.7961, 0.8067, 0.614], ["O", 0.2232, 0.3964, 0.8877], ["O", 0.859, 0.3711, 0.4678], ["O", 0.8495, 0.6154, 0.5121], ["Zr", 0.6495, 0.208, 0.9076], ["O", 0.7656, 0.4665, 0.9585], ["O", 0.1176, 0.7119, 0.661], ["O", 0.5564, 0.8187, 0.9475], ["O", 0.5108, 0.1918, 0.5697], ["O", 0.0561, 0.0778, 0.8864], ["O", 0.2881, 0.9052, 0.7913], ["La", 0.6441, 0.9807, 0.6947], ["O", 0.1276, 0.0951, 0.975], ["Zr", 0.9282, 0.7504, 0.5133], ["Zr", 0.8922, 0.375, 0.755], ["O", 0.3392, 0.0717, 0.5173], ["O", 0.325, 0.9335, 0.9574], ["Zr", 0.3049, 0.7841, 0.8365], ["Zr", 0.4314, 0.9053, 0.9142], ["La", 0.8146, 0.6693, 0.7237], ["La", 0.476, 0.2671, 0.5038], ["La", 0.8912, 0.3895, 0.5409], ["O", 0.7609, 0.6951, 0.9042], ["O", 0.6833, 0.1495, 0.8519], ["O", 0.0546, 0.462, 0.4958], ["La", 0.9622, 0.9869, 0.9409], ["O", 0.8399, 0.2347, 0.5851], ["O", 0.2065, 0.4981, 0.7427], ["O", 0.0616, 0.2349, 0.5311], ["O", 0.6411, 0.1439, 0.9737], ["O", 0.6519, 0.8617, 0.6358], ["O", 0.0392, 0.9842, 0.4991], ["O", 0.3107, 0.2013, 0.9188], ["La", 0.4999, 0.7623, 0.6066], ["O", 0.1472, 0.9263, 0.6553], ["O", 0.86, 0.9035, 0.8851], ["O", 0.3588, 0.8753, 0.4629], ["O", 0.3302, 0.9632, 0.8655], ["O", 0.5858, 0.8566, 0.8675], ["O", 0.8919, 0.5232, 0.8486], ["O", 0.4578, 0.1032, 0.8069], ["O", 0.33, 0.7791, 0.5397], ["La", 0.4801, 0.269, 0.6683], ["Zr", 0.9957, 0.8552, 0.6746], ["O", 0.6533, 0.2338, 0.4851], ["Zr", 0.0464, 0.6004, 0.616], ["O", 0.097, 0.4941, 0.6629], ["O", 0.8166, 0.1896, 0.9162], ["O", 0.2395, 0.7161, 0.7276], ["Zr", 0.3957, 0.1294, 0.8625], ["O", 0.7837, 0.5044, 0.7716], ["O", 0.7943, 0.7975, 0.7802], ["Zr", 0.7469, 0.4514, 0.8306], ["Zr", 0.8787, 0.9367, 0.7571], ["O", 0.9603, 0.5131, 0.7282], ["O", 0.9032, 0.499, 0.6058], ["O", 0.6211, 0.6225, 0.9868], ["O", 0.6291, 0.1227, 0.6453], ["Zr", 0.1012, 0.6051, 0.7133], ["O", 0.6279, 0.6448, 0.4584], ["O", 0.3428, 0.4136, 0.7965], ["O", 0.4008, 0.7331, 0.6637], ["O", 0.1297, 0.4159, 0.5861], ["O", 0.5541, 0.9817, 0.4862], ["O", 0.2283, 0.298, 0.7007], ["O", 0.2533, 0.2702, 0.4845], ["O", 0.0205, 0.7951, 0.9429], ["O", 0.5334, 0.8944, 0.7557], ["Zr", 0.352, 0.1155, 0.5839], ["Zr", 0.6407, 0.4574, 0.7322], ["O", 0.9966, 0.743, 0.7261], ["O", 0.754, 0.3165, 0.7281], ["O", 0.2442, 0.1432, 0.76], ["La", 0.2324, 0.608, 0.9187], ["La", 0.9039, 0.396, 0.9204], ["Zr", 0.1752, 0.3732, 0.526], ["Zr", 0.1734, 0.3513, 0.644], ["Zr", 0.7077, 0.8531, 0.9088], ["La", 0.8819, 0.1426, 0.8501], ["O", 0.7984, 0.8401, 0.4772], ["O", 0.5965, 0.3834, 0.7949], ["O", 0.0752, 0.2108, 0.6435], ["O", 0.7557, 0.0484, 0.7521], ["Zr", 0.3755, 0.3592, 0.9209], ["O", 0.3288, 0.3268, 0.5568], ["O", 0.3364, 0.4088, 0.6372], ["Zr", 0.161, 0.1054, 0.5106], ["Zr", 0.6953, 0.9277, 0.5206], ["O", 0.718, 0.5253, 0.6819]]}, "structure_after_r2scan": {"lattice_angstrom": [[11.814, 0.0, 0.0], [0.0, 11.814, 0.0], [0.0, 0.0, 33.395]], "sites_fractional": [["Ga", 0.0205, 0.0065, 0.4435], ["Ga", 0.2221, 0.2379, 0.4323], ["Ga", 0.9784, 0.4477, 0.4484], ["Ga", 0.2319, 0.7784, 0.4471], ["Ga", 0.4777, 0.9501, 0.4389], ["Ga", 0.7422, 0.2759, 0.4457], ["Ga", 0.5292, 0.5181, 0.4418], ["Ga", 0.7274, 0.7374, 0.4377], ["As", 0.1102, 0.3711, 0.3953], ["Sb", 0.3884, 0.1251, 0.3999], ["As", 0.121, 0.8788, 0.3964], ["Sb", 0.3588, 0.6233, 0.4061], ["As", 0.629, 0.3847, 0.3959], ["Sb", 0.8603, 0.1197, 0.4049], ["As", 0.616, 0.8619, 0.3938], ["Sb", 0.8867, 0.6176, 0.4037], ["Ga", 0.996, 0.2365, 0.3547], ["Ga", 0.2443, 0.0044, 0.3543], ["Ga", 0.0081, 0.7455, 0.3547], ["Ga", 0.2381, 0.5006, 0.3552], ["Ga", 0.5152, 0.2536, 0.3536], ["Ga", 0.7375, 0.9987, 0.3547], ["Ga", 0.4942, 0.7353, 0.3541], ["Ga", 0.7481, 0.5064, 0.3539], ["As", 0.125, 0.125, 0.3095], ["Sb", 0.375, 0.375, 0.3095], ["As", 0.125, 0.625, 0.3095], ["Sb", 0.375, 0.875, 0.3095], ["As", 0.625, 0.125, 0.3095], ["Sb", 0.875, 0.375, 0.3095], ["As", 0.625, 0.625, 0.3095], ["Sb", 0.875, 0.875, 0.3095], ["Ga", 0.0087, 0.0, 0.2653], ["Ga", 0.2413, 0.25, 0.2653], ["Ga", 0.0087, 0.5, 0.2653], ["Ga", 0.2413, 0.75, 0.2653], ["Ga", 0.5087, 0.0, 0.2653], ["Ga", 0.7413, 0.25, 0.2653], ["Ga", 0.5087, 0.5, 0.2653], ["Ga", 0.7413, 0.75, 0.2653], ["As", 0.125, 0.375, 0.2211], ["Sb", 0.375, 0.125, 0.2211], ["As", 0.125, 0.875, 0.2211], ["Sb", 0.375, 0.625, 0.2211], ["As", 0.625, 0.375, 0.2211], ["Sb", 0.875, 0.125, 0.2211], ["As", 0.625, 0.875, 0.2211], ["Sb", 0.875, 0.625, 0.2211], ["Ga", 0.0087, 0.25, 0.1769], ["Ga", 0.2413, 0.0, 0.1769], ["Ga", 0.0087, 0.75, 0.1769], ["Ga", 0.2413, 0.5, 0.1769], ["Ga", 0.5087, 0.25, 0.1769], ["Ga", 0.7413, 0.0, 0.1769], ["Ga", 0.5087, 0.75, 0.1769], ["Ga", 0.7413, 0.5, 0.1769], ["As", 0.125, 0.125, 0.1327], ["Sb", 0.375, 0.375, 0.1327], ["As", 0.125, 0.625, 0.1327], ["Sb", 0.375, 0.875, 0.1327], ["As", 0.625, 0.125, 0.1327], ["Sb", 0.875, 0.375, 0.1327], ["As", 0.625, 0.625, 0.1327], ["Sb", 0.875, 0.875, 0.1327], ["Ga", 0.0069, 0.0005, 0.0856], ["Ga", 0.2473, 0.2458, 0.0878], ["Ga", 0.0047, 0.5022, 0.0873], ["Ga", 0.242, 0.7497, 0.088], ["Ga", 0.5007, 0.0079, 0.0874], ["Ga", 0.7448, 0.2485, 0.0877], ["Ga", 0.5045, 0.5052, 0.0885], ["Ga", 0.7443, 0.7528, 0.0874], ["As", 0.1267, 0.3689, 0.0454], ["Sb", 0.3789, 0.1332, 0.0365], ["As", 0.1304, 0.8739, 0.0434], ["Sb", 0.3855, 0.6409, 0.0423], ["As", 0.625, 0.378, 0.0474], ["Sb", 0.8793, 0.1313, 0.0379], ["As", 0.6246, 0.8867, 0.0458], ["Sb", 0.885, 0.6379, 0.0401], ["Ga", 0.0574, 0.2202, 0.9967], ["Ga", 0.2401, 0.9972, 0.9962], ["Ga", 0.0424, 0.7392, 0.9936], ["Ga", 0.2357, 0.5117, 0.0093], ["Ga", 0.5389, 0.2525, 0.9963], ["Ga", 0.7107, 0.0261, 0.9991], ["Ga", 0.5393, 0.7563, 0.997], ["Ga", 0.7233, 0.5223, 0.0079], ["O", 0.8975, 0.6873, 0.648], ["O", 0.1468, 0.6249, 0.984], ["Zr", 0.4602, 0.4473, 0.8314], ["O", 0.5033, 0.0992, 0.7251], ["O", 0.4861, 0.3854, 0.7155], ["O", 0.8141, 0.2906, 0.8067], ["O", 0.0491, 0.2804, 0.9457], ["O", 0.3156, 0.9316, 0.7087], ["La", 0.6233, 0.1752, 0.7829], ["O", 0.4229, 0.5061, 0.8901], ["O", 0.0062, 0.959, 0.7202], ["O", 0.1764, 0.0707, 0.5723], ["O", 0.7082, 0.4265, 0.5615], ["O", 0.0322, 0.6748, 0.5631], ["O", 0.9619, 0.9833, 0.8067], ["Zr", 0.1993, 0.6693, 0.54], ["O", 0.2958, 0.4555, 0.9617], ["La", 0.9843, 0.0879, 0.5962], ["O", 0.6905, 0.6357, 0.6021], ["O", 0.7138, 0.0285, 0.5607], ["Zr", 0.3338, 0.4758, 0.5892], ["O", 0.5703, 0.8088, 0.5417], ["O", 0.8196, 0.8086, 0.5555], ["O", 0.3313, 0.7553, 0.884], ["O", 0.9076, 0.9141, 0.6286], ["O", 0.5009, 0.0661, 0.9025], ["Zr", 0.4017, 0.9873, 0.7587], ["Zr", 0.2127, 0.2804, 0.7695], ["La", 0.5974, 0.743, 0.8039], ["La", 0.9295, 0.7093, 0.8809], ["O", 0.3937, 0.6121, 0.8082], ["O", 0.413, 0.9553, 0.5849], ["O", 0.5111, 0.45, 0.491], ["O", 0.8136, 0.8492, 0.7033], ["O", 0.2195, 0.198, 0.8355], ["O", 0.2225, 0.6123, 0.5995], ["Zr", 0.7342, 0.4753, 0.6215], ["O", 0.1263, 0.7312, 0.4877], ["O", 0.4721, 0.5625, 0.5802], ["La", 0.1676, 0.0688, 0.6945], ["O", 0.573, 0.5953, 0.7492], ["Zr", 0.4175, 0.9081, 0.5253], ["La", 0.1539, 0.0132, 0.82], ["O", 0.5221, 0.3221, 0.9456], ["O", 0.7575, 0.9397, 0.9569], ["O", 0.137, 0.6662, 0.8428], ["La", 0.6129, 0.545, 0.9196], ["O", 0.0417, 0.2927, 0.7757], ["Zr", 0.1332, 0.2314, 0.8927], ["O", 0.3107, 0.165, 0.6406], ["O", 0.6095, 0.5528, 0.8432], ["La", 0.3693, 0.5368, 0.7394], ["O", 0.4604, 0.2986, 0.8654], ["O", 0.024, 0.5529, 0.907], ["O", 0.2643, 0.5176, 0.5294], ["Zr", 0.672, 0.1741, 0.5961], ["La", 0.6276, 0.5785, 0.53], ["O", 0.9978, 0.3046, 0.8647], ["Zr", 0.2575, 0.7866, 0.6831], ["O", 0.1356, 0.1153, 0.4479], ["O", 0.7043, 0.3661, 0.8858], ["O", 0.6407, 0.3277, 0.6299], ["La", 0.0745, 0.4655, 0.8326], ["Zr", 0.7906, 0.7846, 0.6157], ["O", 0.2098, 0.4056, 0.8833], ["O", 0.8585, 0.362, 0.4674], ["O", 0.8426, 0.5922, 0.5143], ["Zr", 0.6465, 0.2017, 0.9073], ["O", 0.7582, 0.4619, 0.959], ["O", 0.1074, 0.6899, 0.6649], ["O", 0.5379, 0.8161, 0.9453], ["O", 0.5085, 0.1831, 0.5737], ["O", 0.0515, 0.0796, 0.8834], ["O", 0.2929, 0.8741, 0.7964], ["La", 0.643, 0.9619, 0.6967], ["O", 0.1129, 0.0798, 0.9792], ["Zr", 0.9241, 0.7258, 0.5159], ["Zr", 0.8812, 0.3489, 0.7538], ["O", 0.3385, 0.0679, 0.5193], ["O", 0.3144, 0.923, 0.9559], ["Zr", 0.286, 0.7311, 0.8279], ["Zr", 0.4108, 0.9024, 0.909], ["La", 0.8068, 0.652, 0.7239], ["La", 0.4769, 0.2605, 0.5067], ["La", 0.8832, 0.3723, 0.5401], ["O", 0.7434, 0.6969, 0.9044], ["O", 0.6721, 0.1419, 0.8519], ["O", 0.0519, 0.4533, 0.4979], ["La", 0.9485, 0.9911, 0.939], ["O", 0.839, 0.2159, 0.5855], ["O", 0.1686, 0.4862, 0.7618], ["O", 0.0594, 0.2292, 0.534], ["O", 0.6345, 0.1445, 0.9735], ["O", 0.6473, 0.8399, 0.6392], ["O", 0.0405, 0.9841, 0.4992], ["O", 0.2961, 0.2067, 0.9137], ["La", 0.493, 0.7491, 0.6076], ["O", 0.1405, 0.9032, 0.6574], ["O", 0.8429, 0.9032, 0.8842], ["O", 0.3556, 0.8708, 0.4655], ["O", 0.3048, 0.9887, 0.8699], ["O", 0.5663, 0.8492, 0.8658], ["O", 0.8782, 0.5221, 0.8474], ["O", 0.4476, 0.0917, 0.8066], ["O", 0.3293, 0.7726, 0.5432], ["La", 0.4842, 0.245, 0.668], ["Zr", 0.9889, 0.8336, 0.6762], ["O", 0.653, 0.2294, 0.4862], ["Zr", 0.0511, 0.5725, 0.619], ["O", 0.1045, 0.4734, 0.6681], ["O", 0.8114, 0.1707, 0.9152], ["O", 0.2388, 0.6831, 0.73], ["Zr", 0.3904, 0.1349, 0.8618], ["O", 0.7765, 0.4858, 0.7709], ["O", 0.7827, 0.7787, 0.7829], ["Zr", 0.7377, 0.4393, 0.8301], ["Zr", 0.8736, 0.9172, 0.7602], ["O", 0.9463, 0.489, 0.7274], ["O", 0.9026, 0.4786, 0.6075], ["O", 0.6141, 0.6218, 0.9863], ["O", 0.6316, 0.1024, 0.6469], ["Zr", 0.0883, 0.5808, 0.7192], ["O", 0.6248, 0.6366, 0.4598], ["O", 0.3455, 0.3802, 0.7911], ["O", 0.3918, 0.7153, 0.6632], ["O", 0.1331, 0.4121, 0.5918], ["O", 0.5541, 0.9698, 0.4883], ["O", 0.218, 0.2835, 0.7089], ["O", 0.2504, 0.2676, 0.4868], ["O", 0.0085, 0.7977, 0.9431], ["O", 0.5289, 0.8782, 0.7564], ["Zr", 0.3443, 0.1109, 0.5847], ["Zr", 0.6355, 0.4422, 0.732], ["O", 0.99, 0.7214, 0.7305], ["O", 0.7387, 0.2933, 0.7284], ["O", 0.2371, 0.106, 0.7614], ["La", 0.2096, 0.5984, 0.9176], ["La", 0.8992, 0.3931, 0.9203], ["Zr", 0.1716, 0.3665, 0.5291], ["Zr", 0.1799, 0.3255, 0.6499], ["Zr", 0.6893, 0.8548, 0.9076], ["La", 0.8732, 0.13, 0.8474], ["O", 0.7974, 0.8217, 0.4797], ["O", 0.5884, 0.3756, 0.7958], ["O", 0.0718, 0.1918, 0.646], ["O", 0.754, 0.033, 0.7571], ["Zr", 0.3672, 0.3612, 0.9188], ["O", 0.321, 0.3117, 0.5615], ["O", 0.3377, 0.3986, 0.6427], ["Zr", 0.1601, 0.1025, 0.511], ["Zr", 0.6943, 0.9102, 0.5219], ["O", 0.7121, 0.5104, 0.6826]]}, "definitions": "The barrier for holes is the channel's valence edge less the insulator's, and that for electrons is the insulator's conduction edge less the channel's. By our own rule, the glass's valence edge passes over one filled level for every 20 anions, which in oxides usually puts it 0.2 to 0.7 eV under the highest, and with nitrogen can put it further. Its conduction edge passes over up to as many empty levels that are spread over fewer than ten atoms.", "run_times": ["r²SCAN and HSE06 on the channel's crystal in our DFT code (8 atoms): 91 s on 16 vCPUs (AMD EPYC).", "melt, quench and vibrations of the glass with PET-MAD, 6 runs (98 atoms): 708 to 824 s each on 4 vCPUs (Intel Xeon).", "r²SCAN relaxation of the glass in our DFT code, 6 runs (98 atoms): 171 to 575 s each on 16 vCPUs (AMD EPYC, Intel Xeon).", "levels of the glass in our DFT code, once with HSE06 and twice with dielectric-dependent PBE0, 6 runs (98 atoms): 228 to 655 s each on 16 vCPUs (AMD EPYC, Intel Xeon).", "melt and quench of the insulator on the channel with PET-MAD, 10 runs (240 atoms): 626 to 1,362 s each on 16 vCPUs (AMD EPYC, Intel Xeon).", "r²SCAN relaxation of the stack in our DFT code, 10 runs (240 atoms): 309 to 673 s each on 16 vCPUs (AMD EPYC, Intel Xeon)."]}